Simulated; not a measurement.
{"material": "La₂Sb on Ga₂AsP(001)", "family": "metallic compounds on III–V and II–VI semiconductors", "design": {"semiconductor": "Ga2AsP", "face": "(001)", "contact": "La2Sb"}, "name": "La₂Sb on Ga₂AsP(001)", "semiconductor": "Ga2AsP", "semiconductor_face": "(001)", "contact": "La2Sb", "contact_structure": "relaxed from COD 2106121", "contact_space_group": "I4/mmm", "spin": "none, so any magnetic order is left out", "terminating_element": null, "segregated_element": null, "method": "Periodic cells of alternating semiconductor and contact, each with two interfaces and its own orientation of the contact, which takes the strain. The learned potential PET-MAD chose each cell's endings and arrangement. Our DFT code then relaxed all but the semiconductor's middle in r²SCAN (with that build's own PAW datasets, at 480 eV). That build's own runs of the bulk crystals set its energies and levels against tables of the crystals' lattices, energies of formation and HSE06 band edges. Those tables and the comparison with measurements were made beforehand, with older builds of our DFT code. A barrier joins r²SCAN's Fermi level to the bulk's HSE06 band edges through the electrostatic potential in that middle, with spin–orbit coupling in the valence edge. It and the interface energy are means of the cell's two interfaces. The interface energy is against the bulk semiconductor and the strained contact, whose strain energy is the learned potential's, at the chemical potentials given, which are in the middle of any range that is left free, and against the pure element for any added atoms. That with no reservoir has each cell at the potentials that favour it least, of those that the two crystals allow with the difference between the two mixed elements held as given. A relaxation has settled once its forces are under 0.12 eV/Å and the next step promises under 0.03 eV, or once they are under 0.35 eV/Å and two steps have gained under 0.03 eV.", "check_against_measurements": {"summary": "This method failed its comparison with measurements on such contacts. Against 47 published barriers of cleanly laid contacts on III–V crystals, nearly all pure metals and two on an antimony-covered face, it was 0.30 eV off (root mean square), and 0.19 eV too low on average. The difference between two contacts on one crystal was 0.22 eV off, which is worse than the 0.17 eV of predicting none, though the difference between two semiconductors under one metal did beat that. These compounds, the ordered alloys and interface energies are unchecked. So these values are this method's, and aren't known to be a real contact's.", "properties": {}}, "notes": ["arsenic's chemical potential is against its layers as r²SCAN relaxed them, which lie much further apart than in grey arsenic", "every interface is clean and at 0 K; the search lets the outer 3 to 4 Å of each crystal mix, which for a reactive metal can take up most or all of the contact, as that may be only 11 Å thick", "the search is short and can miss the lowest arrangement, and the barriers have no image lowering or band bending", "the k-mesh is shifted to leave out the zone's centre, so states at a band's very edge aren't sampled; a negative barrier means that the Fermi level lies in the band, and its size is rough", "VASP supplied the band edges' small steps from the k-mesh to the true extrema, and the spin–orbit shift", "the two mixed elements' chemical potentials differ as the energies of formation of GaAs and GaP do, or as nearly as the contact allows", "Ga₂AsP is an ordered crystal, which stands for the alloy with equal parts"], "caution": "Some of these results are doubtful; see the notes after them.", "electron_barrier_eV": 0.79, "hole_barrier_eV": 1.02, "hse06_band_gap_eV": 1.81, "interface_energy_J_per_m2": null, "interface_energy_with_no_reservoir_J_per_m2": null, "values_are": "means over the cells", "cells_without_a_result": 0, "barrier_standard_error_eV": 0.14, "barrier_standard_error_is": "from the 0.14 eV by which such a contact's cells usually scatter", "chemical_potentials_against_the_elements_eV": {"Ga": -0.44, "As": -0.44, "P": -0.59, "La": -0.81, "Sb": -1.62}, "cells": [{"contact_face": "(001)", "contact_strains_percent": [-5.5, -5.5], "area_angstrom2": 77.2, "formula": "As26Ga44La32P25Sb12", "electron_barrier_eV": 0.79, "hole_barrier_eV": 1.02, "interface_energy_J_per_m2": null, "k_mesh": [4, 4, 1], "largest_force_eV_per_angstrom": 0.092, "relaxation_settled": true, "thickest_mixed_layer_angstrom": 4.0, "contact_atoms": 44, "contact_atoms_over_3.6_angstrom_from_the_semiconductors": 26, "structure_from_the_learned_potential": {"lattice_angstrom": [[-7.861, 3.931, 0.0], [-3.93, -7.861, 0.0], [-0.944, -0.079, 45.489]], "species": ["La", "La", "La", "La", "As", "P", "P", "La", "La", "La", "La", "La", "P", "P", "P", "Ga", "Ga", "Ga", "Ga", "Ga", "As", "As", "As", "As", "As", "Ga", "Ga", "Ga", "Ga", "Ga", "P", "P", "P", "P", "P", "Ga", "Ga", "Ga", "Ga", "Ga", "As", "As", "As", "As", "As", "Ga", "Ga", "Ga", "Ga", "Ga", "P", "P", "P", "P", "P", "Ga", "Ga", "Ga", "Ga", "Ga", "As", "As", "As", "As", "As", "Ga", "Ga", "Ga", "Ga", "Ga", "P", "P", "P", "P", "P", "Ga", "Ga", "Ga", "Ga", "Ga", "As", "As", "As", "As", "As", "Ga", "Ga", "Ga", "Ga", "Ga", "P", "P", "P", "P", "P", "La", "Ga", "Ga", "Ga", "La", "Ga", "As", "As", "La", "As", "La", "La", "La", "As", "La", "As", "Sb", "Sb", "Sb", "Sb", "La", "La", "La", "La", "La", "La", "La", "La", "Sb", "Sb", "Sb", "Sb", "La", "La", "La", "La", "La", "La", "La", "La", "Sb", "Sb", "Sb", "Sb"], "cartesian_positions_angstrom": [[-4.709, -3.885, -17.869], [-2.713, -0.041, -17.664], [-6.613, 2.061, -17.538], [-8.512, -2.239, -17.37], [-6.219, -3.39, -15.511], [-9.979, -4.041, -15.148], [-2.312, -0.062, -14.868], [-4.174, -5.863, -14.384], [-4.042, 1.982, -13.758], [-4.271, -1.993, -13.593], [-8.135, 2.24, -13.462], [-8.143, -2.271, -13.334], [-6.25, 0.059, -12.89], [-2.205, -3.986, -12.697], [-5.979, -4.201, -12.336], [-11.119, -3.618, -11.45], [-3.772, 0.02, -11.315], [-7.973, 0.026, -11.148], [-4.014, -4.068, -11.029], [-8.136, -4.104, -10.998], [-7.862, 2.127, -9.938], [-3.964, -1.951, -9.815], [-7.866, -1.979, -9.743], [-3.846, -5.994, -9.638], [-3.961, 1.822, -9.641], [-1.955, -1.922, -8.398], [-5.874, -1.955, -8.316], [-5.974, 1.93, -8.313], [-5.876, -5.938, -8.267], [-9.782, -1.927, -8.219], [-9.825, -3.947, -6.963], [-1.947, -3.866, -6.971], [-5.892, -3.934, -6.98], [-5.922, -0.014, -6.956], [-1.964, -0.03, -6.953], [-7.861, -3.931, -5.61], [-7.861, 0.0, -5.61], [-3.93, -3.931, -5.61], [-3.93, 0.0, -5.61], [0.0, 0.0, -5.61], [-7.861, -1.965, -4.171], [-7.861, 1.965, -4.171], [-3.93, -1.965, -4.171], [-3.93, 1.965, -4.171], [-3.93, -5.896, -4.171], [-9.826, -1.965, -2.731], [-1.965, -1.965, -2.731], [-5.896, -1.965, -2.731], [-5.896, 1.965, -2.731], [-5.896, -5.896, -2.731], [-9.826, -3.931, -1.39], [-1.965, -3.931, -1.39], [-5.896, -3.931, -1.39], [-5.896, 0.0, -1.39], [-1.965, 0.0, -1.39], [-7.861, -3.931, -0.048], [-7.861, 0.0, -0.048], [-3.93, -3.931, -0.048], [-3.93, 0.0, -0.048], [0.0, 0.0, -0.048], [-7.861, -1.965, 1.39], [-7.861, 1.965, 1.39], [-3.93, -1.965, 1.39], [-3.93, 1.965, 1.39], [-3.93, -5.896, 1.39], [-9.826, -1.965, 2.83], [-1.965, -1.965, 2.83], [-5.896, -1.965, 2.83], [-5.896, 1.965, 2.83], [-5.896, -5.896, 2.83], [-9.826, -3.931, 4.172], [-1.965, -3.931, 4.172], [-5.896, -3.931, 4.172], [-5.896, 0.0, 4.172], [-1.965, 0.0, 4.172], [-7.861, -3.931, 5.513], [-7.861, 0.0, 5.513], [-3.93, -3.931, 5.513], [-3.93, 0.0, 5.513], [0.0, 0.0, 5.513], [-7.916, -1.962, 6.944], [-7.741, 1.942, 6.932], [-3.966, -1.937, 7.005], [-3.94, 1.952, 6.987], [-3.935, -5.892, 6.926], [-1.844, -1.932, 8.256], [-9.874, -2.075, 8.398], [-5.878, -5.743, 8.359], [-6.025, -1.866, 8.418], [-5.857, 1.868, 8.515], [-2.218, -3.995, 9.658], [-5.963, -3.773, 9.776], [-9.77, -4.043, 9.822], [-6.036, -0.053, 9.982], [-1.795, 0.126, 9.63], [-3.571, -1.643, 10.847], [-8.247, -0.152, 11.014], [-7.841, -4.133, 11.252], [-7.84, 3.735, 11.123], [-4.519, -5.229, 11.759], [-3.515, 1.582, 12.516], [-8.412, 1.794, 12.596], [-8.349, -2.079, 12.775], [-6.056, -0.081, 13.195], [-4.212, -2.503, 13.581], [-10.364, -4.122, 13.871], [-6.448, -3.819, 14.838], [-9.772, -0.238, 14.678], [-4.368, -5.988, 14.754], [-2.446, -0.315, 14.684], [-4.484, 1.836, 14.878], [-7.844, 1.813, 16.894], [-9.353, -2.105, 17.352], [-3.519, -0.187, 17.864], [-5.713, -3.944, 17.936], [-2.67, -3.11, 18.359], [-6.591, -0.935, 18.183], [-4.499, -6.849, 17.687], [-8.69, -5.17, 17.787], [-7.608, 1.908, 20.719], [-3.634, -0.076, 20.97], [-9.558, -2.1, 20.745], [-5.644, -4.046, 21.008], [-2.642, -3.074, 21.693], [-6.644, -1.043, 21.63], [-4.598, -6.984, 21.719], [-8.631, -5.006, 21.692], [-4.609, -2.034, 24.315], [-8.592, -0.106, 24.294], [-6.601, -6.029, 24.268], [-10.558, -3.986, 24.286], [-3.637, -4.995, 24.331], [-7.581, -3.006, 24.276], [-1.646, -1.124, 24.314], [-5.701, 0.871, 24.234], [-2.59, -3.098, 26.954], [-6.643, -0.992, 26.816], [-4.645, -6.943, 26.855], [-8.606, -5.074, 26.706]]}, "structure_relaxed_in_r2scan": {"lattice_angstrom": [[-7.861, 3.931, 0.0], [-3.93, -7.861, 0.0], [-0.96, 0.032, 45.572]], "species": ["La", "La", "La", "La", "As", "P", "P", "La", "La", "La", "La", "La", "P", "P", "P", "Ga", "Ga", "Ga", "Ga", "Ga", "As", "As", "As", "As", "As", "Ga", "Ga", "Ga", "Ga", "Ga", "P", "P", "P", "P", "P", "Ga", "Ga", "Ga", "Ga", "Ga", "As", "As", "As", "As", "As", "Ga", "Ga", "Ga", "Ga", "Ga", "P", "P", "P", "P", "P", "Ga", "Ga", "Ga", "Ga", "Ga", "As", "As", "As", "As", "As", "Ga", "Ga", "Ga", "Ga", "Ga", "P", "P", "P", "P", "P", "Ga", "Ga", "Ga", "Ga", "Ga", "As", "As", "As", "As", "As", "Ga", "Ga", "Ga", "Ga", "Ga", "P", "P", "P", "P", "P", "La", "Ga", "Ga", "Ga", "La", "Ga", "As", "As", "La", "As", "La", "La", "La", "As", "La", "As", "Sb", "Sb", "Sb", "Sb", "La", "La", "La", "La", "La", "La", "La", "La", "Sb", "Sb", "Sb", "Sb", "La", "La", "La", "La", "La", "La", "La", "La", "Sb", "Sb", "Sb", "Sb"], "cartesian_positions_angstrom": [[-4.711, -4.026, -17.837], [-2.655, -0.159, -17.709], [-6.595, 1.985, -17.577], [-8.489, -2.358, -17.411], [-6.237, -3.411, -15.518], [-10.023, -4.011, -15.187], [-2.351, -0.046, -14.908], [-4.258, -5.902, -14.032], [-4.095, 2.027, -13.8], [-4.318, -1.964, -13.583], [-8.182, 2.24, -13.545], [-8.132, -2.239, -13.354], [-6.253, 0.089, -12.912], [-2.183, -3.954, -12.633], [-6.019, -4.134, -12.29], [-11.09, -3.717, -11.394], [-3.617, 0.074, -11.327], [-7.939, 0.06, -11.146], [-4.011, -4.02, -11.006], [-8.181, -4.077, -10.973], [-7.838, 2.128, -9.876], [-3.952, -1.906, -9.8], [-7.873, -1.948, -9.737], [-3.861, -5.99, -9.662], [-3.953, 1.838, -9.622], [-1.956, -1.925, -8.377], [-5.879, -1.952, -8.317], [-5.952, 1.921, -8.28], [-5.873, -5.925, -8.267], [-9.798, -1.923, -8.23], [-9.824, -3.941, -6.952], [-1.951, -3.872, -6.959], [-5.891, -3.928, -6.97], [-5.914, -0.02, -6.935], [-1.962, -0.02, -6.944], [-7.861, -3.931, -5.61], [-7.861, 0.0, -5.61], [-3.93, -3.931, -5.61], [-3.93, 0.0, -5.61], [0.0, 0.0, -5.61], [-7.861, -1.965, -4.171], [-7.861, 1.965, -4.171], [-3.93, -1.965, -4.171], [-3.93, 1.965, -4.171], [-3.93, -5.896, -4.171], [-9.826, -1.965, -2.731], [-1.965, -1.965, -2.731], [-5.896, -1.965, -2.731], [-5.896, 1.965, -2.731], [-5.896, -5.896, -2.731], [-9.826, -3.931, -1.39], [-1.965, -3.931, -1.39], [-5.896, -3.931, -1.39], [-5.896, 0.0, -1.39], [-1.965, 0.0, -1.39], [-7.861, -3.931, -0.048], [-7.861, 0.0, -0.048], [-3.93, -3.931, -0.048], [-3.93, 0.0, -0.048], [0.0, 0.0, -0.048], [-7.861, -1.965, 1.39], [-7.861, 1.965, 1.39], [-3.93, -1.965, 1.39], [-3.93, 1.965, 1.39], [-3.93, -5.896, 1.39], [-9.826, -1.965, 2.83], [-1.965, -1.965, 2.83], [-5.896, -1.965, 2.83], [-5.896, 1.965, 2.83], [-5.896, -5.896, 2.83], [-9.826, -3.931, 4.172], [-1.965, -3.931, 4.172], [-5.896, -3.931, 4.172], [-5.896, 0.0, 4.172], [-1.965, 0.0, 4.172], [-7.861, -3.931, 5.513], [-7.861, 0.0, 5.513], [-3.93, -3.931, 5.513], [-3.93, 0.0, 5.513], [0.0, 0.0, 5.513], [-7.927, -1.958, 6.936], [-7.763, 1.942, 6.934], [-3.985, -1.941, 6.991], [-3.946, 1.947, 6.973], [-3.953, -5.89, 6.918], [-1.876, -1.946, 8.259], [-9.891, -2.055, 8.389], [-5.892, -5.762, 8.375], [-6.042, -1.896, 8.424], [-5.868, 1.867, 8.502], [-2.252, -3.976, 9.673], [-5.968, -3.8, 9.779], [-9.787, -4.03, 9.763], [-6.053, -0.054, 9.966], [-1.779, 0.101, 9.629], [-3.583, -1.581, 10.895], [-8.252, -0.14, 10.987], [-7.897, -4.118, 11.212], [-7.811, 3.788, 11.132], [-4.477, -5.18, 11.843], [-3.489, 1.664, 12.522], [-8.42, 1.829, 12.569], [-8.363, -2.067, 12.731], [-6.05, 0.005, 13.189], [-4.195, -2.472, 13.62], [-10.384, -4.108, 13.94], [-6.484, -3.807, 14.851], [-9.767, -0.227, 14.727], [-4.326, -5.943, 14.809], [-2.416, -0.254, 14.686], [-4.488, 1.816, 14.89], [-7.776, 1.817, 16.83], [-9.297, -2.107, 17.324], [-3.467, -0.223, 17.823], [-5.659, -3.928, 17.92], [-2.599, -3.134, 18.411], [-6.551, -0.942, 18.287], [-4.459, -6.829, 17.777], [-8.628, -5.185, 17.88], [-7.585, 1.857, 20.649], [-3.641, -0.092, 20.935], [-9.526, -2.075, 20.719], [-5.592, -4.058, 21.015], [-2.615, -3.069, 21.765], [-6.625, -1.066, 21.718], [-4.582, -7.02, 21.716], [-8.619, -5.01, 21.659], [-4.634, -2.021, 24.367], [-8.562, -0.055, 24.358], [-6.625, -5.967, 24.253], [-10.525, -4.015, 24.283], [-3.567, -5.058, 24.327], [-7.595, -3.07, 24.276], [-1.612, -1.161, 24.328], [-5.614, 0.846, 24.256], [-2.593, -3.119, 26.971], [-6.623, -1.01, 26.858], [-4.623, -6.965, 26.806], [-8.592, -5.082, 26.76]]}}], "notes_on_the_results": {"why_null": "Values of interface_energy_J_per_m2 and interface_energy_with_no_reservoir_J_per_m2 that aren't known to be sound are left out.", "notes": ["in cell 1 the two interfaces together are rich in the semiconductor's anions, as the search could choose among a face's endings and add atoms; a real contact with fewer to draw on could have another barrier", "in its cell the two crystals have mixed, so the interface isn't abrupt: the barrier there is that of the mixed layer found, and not of the contact's own crystal and face, and the interface energy includes the heat of that reaction, as far as this thin cell and short search let it go", "the search could add or remove atoms at the chemical potentials given, as if from a reservoir", "along (001) this ordered alloy is a stack of pure planes, and the search tried only three of each face's four endings, so which parent compound's layer meets the contact, and a surplus of up to a plane, may come from that limit or from only a slight preference"]}, "run_times": ["structure search with the learned potential PET-MAD (139 atoms): 871 s on 16 vCPUs (AMD EPYC).", "r²SCAN relaxation of a contact's cell in our DFT code (139 atoms): 239 s on 16 vCPUs (Intel Xeon).", "r²SCAN single point of a contact's cell in our DFT code (139 atoms): 107 s on 32 vCPUs (AMD EPYC).", "r²SCAN single point of the bulk semiconductor in our DFT code (4 atoms): 4 s on 16 vCPUs (AMD EPYC).", "r²SCAN single points of the bulk references in our DFT code, 7 runs (1 to 6 atoms): 4 to 29 s each on 8 vCPUs (AMD EPYC, Intel Xeon)."]}